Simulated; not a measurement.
{"formula": "Li(H2SeO3)(HSeO3)", "space_group": "Pc", "property": "elastic stiffness", "method": {"name": "r²SCAN, from the stresses under strains of about 1% with the atoms relaxed, at 0 K", "program": "dft", "known_error": "In our tests of r²SCAN on semiconductors and insulators without moments, the bulk modulus was typically 6% from the measured one (167 crystals), and the shear modulus 4%, mostly too high (57)."}, "notes": ["The constants are the independent ones, in Voigt's notation, with x along a and y in the plane of a and b.", "The first three moduli are a polycrystal's, as Hill's means of Reuss's and Voigt's bounds, and they give the sound speeds and the Debye temperature. The hydrostatic bulk modulus is a single crystal's, in the limit of zero pressure. The minimum conductivity is Cahill's estimate of what vibrations alone would carry in the same solid fully disordered, at high temperature, and isn't the crystal's.", "An elastically stable crystal can still have unstable vibrations.", "The remaining notes are on the crystal's structure and ground state.", "The gap in r²SCAN is typically 20 to 30% too narrow, by our tests."], "values": {"bulk_modulus_GPa": 29.5, "shear_modulus_GPa": 21.2, "young_modulus_GPa": 51.2, "poisson_ratio": 0.21, "elastically_stable": true, "elastic_constants_GPa": {"C11": 64.2, "C12": 12.1, "C13": 11.9, "C22": 44.8, "C23": 23.5, "C33": 66.2, "C44": 31.1, "C55": 18.3, "C66": 18.5, "C15": 2.5, "C25": 3.7, "C35": -0.1, "C46": 0.0}, "density_g_per_cm3": 3.38, "hydrostatic_bulk_modulus_GPa": 28.9, "bulk_modulus_bounds_GPa": [28.9, 30.0], "shear_modulus_bounds_GPa": [20.2, 22.1], "universal_anisotropy_index": 0.49, "bulk_over_shear_modulus": 1.39, "young_moduli_along_x_y_z_GPa": [60.2, 34.8, 53.1], "linear_compressibilities_along_x_y_z_per_TPa": [11.4, 15.7, 7.47], "longitudinal_sound_speed_km_per_s": 4.13, "transverse_sound_speed_km_per_s": 2.5, "mean_sound_speed_km_per_s": 2.77, "debye_temperature_K": 373, "minimum_lattice_thermal_conductivity_W_per_m_K": 1.0}, "measured": ["Measured: density 3.391 g/cm³."], "structure": {"cell": {"a": 5.46, "b": 7.935, "c": 7.137, "beta": 122.91}, "sites": [["Li", "2a", 0, 0.2395, 0], ["H", "2a", 0.0072, 0.392, 0.6063], ["H", "2a", 0.4996, 0.2269, 0.5605], ["H", "2a", 0.9039, 0.1485, 0.3317], ["Se", "2a", 0.33, 0.1008, 0.7752], ["Se", "2a", 0.6149, 0.3935, 0.2282], ["O", "2a", 0.0764, 0.0247, 0.5226], ["O", "2a", 0.171, 0.2724, 0.8038], ["O", "2a", 0.4164, 0.2904, 0.3009], ["O", "2a", 0.5792, 0.2045, 0.7204], ["O", "2a", 0.8094, 0.2291, 0.1973], ["O", "2a", 0.9015, 0.4801, 0.4811]], "relaxed_in": "r²SCAN", "starting_structure": "a measured one, of the deuterated compound, from the Crystallography Open Database"}, "ground_state": {"method": "r²SCAN", "program": "dft", "energy_above_hull_meV_per_atom": 0, "magnetic_order": "none"}, "run_times": {"this_property": ["r²SCAN relaxation in a fixed cell for the elastic constants, 9 runs (24 atoms, 72 k-points): from 30 s (5 steps) to 50 s (8 steps) on 16 vCPUs (AMD EPYC), summing to 5.9 min."]}}